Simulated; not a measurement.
{"formula": "BaSn2", "space_group": "Fd-3m", "property": "optical response and colour of a metal", "method": {"name": "r²SCAN", "program": "dft", "known_error": "In our tests on 21 metals, its reflectance near 633 nm missed the measured one by 4 percentage points in the median, but by 19 to 28 in copper, TiN and AuAl₂, and in an earlier test by 38 in VN."}, "notes": ["The spectrum is that of independent particles, without local fields or spin–orbit coupling. The free electrons' damping isn't calculated, but taken as 0.1 eV. The transitions between bands are smeared by 0.1 eV, and their lifetimes, which would smooth peaks and dips, are left out.", "A reflectance is a flat surface's at normal incidence, and the colour is that of its mirror reflection in daylight. They and ε are means over polarisations. The film is free-standing and has that mean ε, and the sunlight is AM1.5G. The sphere is far smaller than the wavelength, and a value for a range is a mean over photon energy. The dip is the lowest clear local minimum from 390 to 750 nm, and its place is only rough.", "The lowest plasmon is taken as the first energy at which ε₁ rises through zero with an ε₂ under 2, or under 5 if that zero is sharp. The strongest peak of energy loss can lie far higher. Over 8 eV ε₁ often grazes zero, so the plasmon can be many eV wide, and another zero could have counted. Its energy hasn't been tested against measurement."], "structure": {"origin_choice": 2, "cell": {"a": 9.163}, "sites": [["Ba", "8a", 0.125, 0.125, 0.125], ["Sn", "16d", 0.5, 0.5, 0.5]], "relaxed_in": "r²SCAN", "starting_structure": "a calculated one from the Alexandria database"}, "values": {"unscreened_plasma_energy_of_free_electrons_eV": 4.43, "lowest_plasmon_eV": 11.27, "interband_onset_eV": null, "reflectance_percent": {"450 nm": 50, "550 nm": 58, "633 nm": 68, "650 nm": 68}, "permittivity_at_633_nm": {"ε1": -10, "ε2": 11}, "dip_in_reflectance": {"wavelength_nm": 460, "reflectance_percent": 49}, "interband_ε2": {"0.5 eV": 148, "0.75 eV": 43, "1 eV": 24, "1.25 eV": 12, "1.5 eV": 11, "2 eV": 10, "3 eV": 12, "5 eV": 5.5}, "plasmonic_quality_−ε1/ε2_at_633_nm": 0.93, "colour_CIELAB": {"L*": 81, "a*": 5, "b*": 8, "C*": 9}, "sunlight_absorbed_by_an_opaque_piece_percent": 27, "daylight_through_a_10_nm_film_percent": 37, "absorption_of_a_small_sphere_in_water_um2_per_um3": {"400 to 700 nm": 22, "700 to 1350 nm": 3.7}, "mean_interband_ε2_from_800_to_2500_nm": 35}, "ground_state": {"method": "r²SCAN", "program": "dft", "energy_above_hull_meV_per_atom": 132, "magnetic_order": "none"}, "notes_on_the_results": {"notes": ["With the transitions between bands, the lowest plasmon lies at 11.27 eV, where the mean ε₁ rises through zero and ε₂, with the free electrons' part, is 0.25.", "Up to 8 eV, the mean ε₂ of the transitions between bands has a local peak of 13 at 2.9 eV. It is already over 1 at 0.3 eV, the lowest energy that is looked at, so no onset is given. A clear window, in which it stays under 1 just above the plasmon, is looked for only where the plasmon lies under 5 eV.", "The absorption of a small sphere of it in water has no strong, clear peak between 0.5 and 5 eV, but rises to 92 μm² per μm³ by 5 eV. The sphere's plasmon needs ε₁ near −3.5 and a small ε₂.", "The remaining notes are on the crystal's structure and ground state.", "The crystal lies 132 meV per atom above another structure of this formula, a measured one (COD 8102994) in space group P-3m1."]}, "run_times": {"this_property": ["r²SCAN single point with independent-particle optics (6 atoms, 7×7×7 k-mesh, 100 bands, k·p interpolation between the k-points): 31 s on 4 vCPUs (Intel Xeon)."]}}